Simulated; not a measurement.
{"formula": "MnPSe3", "space_group": "R-3", "property": "surface energy and band edges", "of": {"face": "(1 0 -1 1)", "termination": "P, with Se at 0.17 Å beneath it as cut"}, "method": {"name": "r²SCAN+rVV10 on a slab, with HSE06 for the band edges that are marked so", "program": "dft", "known_error": "Magnets with a gap are untested, and on ten faces of other crystals ionisation energies were on average 0.8 eV too low in r²SCAN and 0.4 eV off in HSE06, and up to 1.7 and 1.1 too low."}, "notes": ["The slab was started in the crystal's magnetic order, and no other was tried at the face.", "The band edges are the crystal's own, and leave out the face's states in the gap.", "Layers, chains or molecules can stay where the learned potential left them, with forces under the limit, so the outer atoms' moves are unsure.", "The moments are sizes, for each element's outermost atoms, however deep those lie. Each is within a sphere whose radius is about 0.4 of its atom's shortest bond, so a change in that bond at the face changes the value by that alone.", "The cut breaks 4.5 Mn–Se (2.71 Å), 4.5 P–Se (2.19 Å) and 2.3 P–P (2.22 Å) bonds per nm², for the two new faces together.", "The slab's atoms weren't shaken in DFT, so any distortion that orders the orbitals at the face may have been missed. In our tests with a U on six faces whose ions have a choice of orbitals, shaking lowered two surface energies, by 12 and 23%.", "The slab is bare and stoichiometric. A learned potential (PET-OMat) chose its cut and starting positions, from which r²SCAN+rVV10 relaxed it, with its middle held. A reconstruction may have been missed.", "The remaining notes are on the crystal's structure and ground state.", "Without a U, the gap in r²SCAN+rVV10 of a compound with moments on an open d shell can be several times too narrow.", "r²SCAN+rVV10 can choose the wrong magnetic order, or give one to a crystal that really has none."], "caution": "Some of these results are doubtful; see the notes after them.", "values": {"surface_energy_J_per_m2": 0.51, "ionisation_energy_eV": 5.83, "electron_affinity_eV": 4.25, "ionisation_energy_hse06_eV": 6.32, "electron_affinity_hse06_eV": 3.9, "gap_at_face_eV": 0.59, "filled_surface_states_above_valence_top_eV": 0.2, "empty_surface_states_below_conduction_bottom_eV": 0.78, "tensile_surface_stress_averaged_over_directions_N_per_m": 0.5, "outer_atoms_move_out_from_slab_middle_A": {"P": 0.12}, "moment_within_spheres_of_topmost_atoms_μB": {"Mn": 3.7}, "their_moment_within_spheres_in_the_crystal_μB": {"Mn": 4.38}}, "structure": {"cell": {"a": 6.354, "c": 20.072}, "sites": [["Mn", "6c", 0, 0, 0.1675], ["P", "6c", 0, 0, 0.4446], ["Se", "18f", -0.0009, 0.3351, 0.2512]], "relaxed_in": "r²SCAN+rVV10", "starting_structure": "a calculated one from the Materials Project", "slab": {"atoms": 40, "thickness_A": 21.2, "surface_cell": {"a": 6.35, "b": 7.63, "gamma": 114.6}}}, "ground_state": {"method": "r²SCAN+rVV10", "program": "dft", "energy_above_hull_meV_per_atom": 0, "magnetic_order": "antiferromagnetic"}, "notes_on_the_results": {"notes": ["Relaxing forms new P–Se bonds of 2.31 Å in place of severed ones.", "It moves P atoms by up to 1.3 Å, so the values are of a face that has rearranged, and may no longer end as it was cut.", "Another cut of this face gives 0.47 J/m²."]}, "run_times": {"this_property": ["The learned potential PET-OMat, first guess at the structure, which DFT may not use (10 atoms): 15 s on 4 vCPUs (AMD EPYC).", "The learned potential PET-OMat, screening and relaxations of candidate slabs, 3 runs (at most 96 atoms): from 37 s (1 face) to 2.7 min (13 faces) on 16 vCPUs, summing to 4.1 min.", "r²SCAN+rVV10 relaxation in a fixed cell, 10 runs (spin-polarised, cell with vacuum): from 14 s (30 atoms, 9 k-points, 2 steps) to 3.7 min (40 atoms, 12 k-points, 6 steps) on 16 vCPUs, summing to 15 min.", "r²SCAN+rVV10 single point, 16 runs (spin-polarised): from 17 s (20 atoms, 16 k-points, cell with vacuum) to 2.5 min (50 atoms, 20 k-points, cell with vacuum) on 16 vCPUs, summing to 15 min.", "r²SCAN+rVV10 single point, 4 runs (spin-polarised): from 19 s (10 atoms, 4×4×4 k-mesh) to 39 s (10 atoms, 60 k-points) on 4 vCPUs (AMD EPYC), summing to 2.0 min.", "r²SCAN+rVV10 single point with band energies, 5 runs (spin-polarised, cell with vacuum): from 38 s (30 atoms, 16 k-points, bands at 8 k-points) to 5.1 min (50 atoms, 20 k-points, bands at 20 k-points) on 16 vCPUs (AMD EPYC), summing to 15 min.", "r²SCAN+rVV10 single point with band energies (10 atoms, 36 k-points, bands at 1 k-point, spin-polarised): 18 s on 4 vCPUs (AMD EPYC).", "HSE06 single point with band energies (10 atoms, 36 k-points, bands at 3 k-points, spin-polarised): 45 s on 16 vCPUs (AMD EPYC).", "HSE06 single point, 5 runs (spin-polarised, cell with vacuum): from 12 min (20 atoms, 4 k-points) to 55 min (30 atoms, 9 k-points) on 16 vCPUs (AMD EPYC), summing to 2.7 h.", "Together these used 56 vCPU-hours.", "These runs were for 5 cuts of its faces together."]}}